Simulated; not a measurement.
{"formula": "BaCo10As6", "space_group": "Pnma", "property": "plasma frequency and Fermi velocity", "method": {"name": "r²SCAN", "program": "The DFT code and BoltzTraP2 26.3.1", "known_error": "In our tests on 28 metals, its plasma frequencies missed the measured ones by 13% in the median and were mostly too high, most of all in the magnets Fe and FeSn, at 1.7 and 2.6 times the measured."}, "notes": ["BoltzTraP2 interpolated the bands from 1140 irreducible k-points. The sums over the Fermi surface are at 300 K, without spin–orbit coupling. The plasma frequency is Drude's, unscreened. All electrons are taken to have one mean free path λ, which isn't calculated. Correlations that make electrons heavier are left out.", "These are the figures of the magnetic order that is given, and can change much with that order.", "The remaining notes are on the crystal's structure and ground state.", "r²SCAN puts the magnetic metals Cr, Fe and Co too low in energy beside many of their compounds, so one that has been made can seem unstable, most of all where that element is among its competing phases.", "r²SCAN can give a metal moments that are too large, or that the real one lacks, and can choose the wrong order."], "structure": {"cell": {"a": 16.304, "b": 6.81, "c": 8.983}, "sites": [["Ba", "4c", 0.2499, 0.25, 0.0405], ["Co", "4c", 0.0414, 0.25, 0.818], ["Co", "4c", 0.2023, 0.25, 0.6552], ["Co", "4c", 0.2972, 0.25, 0.4193], ["Co", "4c", 0.4378, 0.25, 0.2416], ["Co", "8d", 0.0653, 0.0062, 0.2836], ["Co", "8d", 0.0706, 0.059, 0.5693], ["Co", "8d", 0.0736, 0.5628, 0.0073], ["As", "4c", 0.0428, 0.25, 0.0859], ["As", "4c", 0.1577, 0.25, 0.4094], ["As", "4c", 0.3423, 0.25, 0.6678], ["As", "4c", 0.4563, 0.25, 0.9801], ["As", "8d", 0.1489, 0.0058, 0.7901]], "relaxed_in": "r²SCAN", "starting_structure": "a measured one from the Crystallography Open Database"}, "values": {"plasma_frequency_eV": 1.18, "rms_fermi_velocity_1e5_m_per_s": 1.32, "resistivity_times_mean_free_path_1e-16_ohm_m2": 51.7, "lowest_plasma_frequency_eV": 0.75, "highest_plasma_frequency_eV": 1.51, "resistivity_times_mean_free_path_along_best_axis_1e-16_ohm_m2": 34.1, "resistivity_times_mean_free_path_along_worst_axis_1e-16_ohm_m2": 102}, "ground_state": {"method": "r²SCAN", "program": "dft", "energy_above_hull_meV_per_atom": 60, "magnetic_order": "antiferromagnetic"}, "notes_on_the_results": {"notes": ["The plasma frequency is 1.51 eV along b, 1.15 along c and 0.75 along a, with a root mean square of 1.18. On their own k-mesh, these sums have 0.45 states per eV and atom at the Fermi level.", "The resistivity times λ is 34.1 × 10⁻¹⁶ Ω m² along b, 53.0 along c and 102 along a, with a harmonic mean of 51.7."]}, "run_times": {"this_property": ["r²SCAN single point with band energies, 30 runs (68 atoms, 108 k-points, spin-polarised): from 5.9 min (bands at 64 k-points) to 31 min (bands at 108 k-points) on 16 vCPUs, summing to 8.0 h.", "BoltzTraP2, band interpolation and Boltzmann transport, 5 runs (68 atoms): from 5 s (48 bands, 30 irreducible k-points) to 17 s (50 bands, 1,140 irreducible k-points) on 4 vCPUs, summing to 40 s.", "Together these used 128 vCPU-hours."]}}